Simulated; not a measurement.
{"step": "Cu(iPr-amd)* → Cu(CH3CH(CH3)NC(CH3)NC(CH3)CH3)* + H*", "abbreviations": {"iPr-amd": "N,N'-diisopropylacetamidinate, C8H17N2"}, "face": "θ-CuAl₂(101)", "about": "Part of a network of reactions for the thermal atomic layer deposition of CuAl2 on itself. The slab was cut from the crystal at rev-vdW-DF2's lattice (a = 6.044, c = 4.870 Å), and is 6.3 Å thick, with its lowest 42% of atoms held and Al and Cu outermost. In rev-vdW-DF2 its surface energy is 20% above that of the lowest face that was tried, (001), at chemical potentials midway between those of the film's equilibria with its two neighbouring solids. In rev-vdW-DF2's tests of this slab with Cl, CO and an adatom, a finer k-mesh than the energies' moved an energy of adsorption by up to 0.03 eV (2.5%), a wider cell (where the site was the same) by 0.01 eV (1.1%), and more held layers by 0.11 eV (10.4%), where the percentages are of those energies' mean size. By rev-vdW-DF2's static energies this ending would take up more Al even at the film's Al-poor limit, so a lone fragment here binds to a face that would probably be partly covered. The film is taken to be this form of the crystal, though it may grow in another, or be amorphous.", "method": "Plane-wave PAW DFT in our DFT code. rev-vdW-DF2 made the structures and vibrations, from starts that learned potentials proposed, and r²SCAN+rVV10, optB88-vdW and RPBE are single points on those structures. optB88-vdW is close kin to rev-vdW-DF2, so their agreement shows little, and RPBE has no dispersion, so it binds large fragments too weakly. A star marks what is adsorbed. Each fragment is alone in its cell on a clean face, where a film that grows is crowded and rough. Energies are electronic, with no zero-point energy unless they say so. The slab is Al64Cu32, with its lowest 40 atoms held, in a cell of 1.88 nm² by 25 Å, with a dipole correction. Its k-mesh is 2×2 shifted for structures and 2×2 shifted for energies, which are extrapolated from a Gaussian smearing of 0.2 eV. Each energy had a search for lower electronic states. rev-vdW-DF2's also tested for a magnet, and the other methods have spin only where it found one. Wavenumbers are with the slab held still, so by the reduced mass the stretch of a bond to one of its atoms is too low, by up to about half where that atom is much the lighter. Reactants and products are each at their lowest found, and apart, from runs that aren't among those timed here. For a metal complex that any cycle doses, a whole silane, H2, O2, O3 and N2O, that is only among the forms in which it lands from the gas. Free molecules and solids were relaxed in rev-vdW-DF2 too, in cells and meshes of their own, and each method has one cutoff for them and the slab. Atoms count as bonded within 1.22 times the sum of their covalent radii plus 0.1 Å, and hollows of different stacking aren't told apart.", "search": "The learned potential PET-MAD began 18 scans and 40 guesses with the bonds half made, and refined the lowest, which it also tried at 24 other places. Another learned potential climbed from 32 copies of the lowest tops. DFT tried 3 of the lowest paths, and a lower one may exist. Moves between sites and conformers are taken to be faster than the step. One calculator jumped between all these structures, which is the likely cause of any warning on its trajectory's energy.", "known_errors": ["Against 15 barriers of small molecules on Ru, Rh, Ir and NiAl, derived from measurements (three are those of functionals that match molecular beams, one of them RPBE), the mean absolute error was 0.41 eV (46% of the mean size) in rev-vdW-DF2, 0.50 (55%) in r²SCAN+rVV10, 0.35 (39%) in optB88-vdW and 0.16 (18%) in RPBE. On average rev-vdW-DF2 put the 7 from the gas 0.56 eV (77%) too low, the 5 splittings on the surface 0.29 eV (31%) too low and the 3 recombinations 0.28 eV (22%) too high. In rev-vdW-DF2, 29 differences between them of over 0.2 eV (0.87 on average) were 58% off, and 86% had the right sign. So rev-vdW-DF2 missed our pass mark (0.2 eV and 25%, with differences under 50% off and 85% right in sign). RPBE met it. Trends between faces are barely tested. No measured case had a halogen, a precursor or a large ligand, or was on Mo or a silicide.", "In all 26 whole reactions that were checked against tabulated enthalpies (of metal halides, carbonyls and RuO₄), all four methods put the way from the gaseous precursor to the film too far uphill, by a mean 1.6 to 1.9 eV a molecule (47% to 57% of the mean size). Their spread doesn't show this error, and how it's shared among the steps is unknown.", "A random 162 steps were searched again on PET-MAD alone, about three times as hard and from another seed. In rev-vdW-DF2 its top was over 0.1 eV lower (about 14% of a typical barrier) in 24, and that much higher in 11. Only 10 of the lower ones were converged saddles that lead to the products, and those were at most 0.5 eV lower.", "As a test of the program alone, VASP made r²SCAN+rVV10 single points on the same structures for 1099 steps of smaller fragments without spin. Its barriers differed from our DFT code's by a mean 0.004 eV (0.6% of their mean size), and by at most 0.03."], "outcome": "The top is a saddle that was converged on DFT's forces, with a negative curvature along its mode. DFT relaxations from its two sides gave the structures before and after it. Those could stop at 0.05 eV/Å, so either may be a shelf and no true minimum.", "top_above_the_reactants_eV": {"rev-vdW-DF2": 1.51, "r²SCAN+rVV10": 1.49, "optB88-vdW": 1.53, "RPBE": 1.47, "range": "0.06 eV, 4% of their mean size (0.04 eV without RPBE)"}, "top_above_the_free_molecule_eV": {"rev-vdW-DF2": -2.96, "r²SCAN+rVV10": -3.65, "optB88-vdW": -3.0, "RPBE": -1.19, "range": "2.46 eV, 91% of their mean size (0.69 eV without RPBE)", "signs": "agree"}, "reaction_energy_eV": {"rev-vdW-DF2": 0.5, "r²SCAN+rVV10": 0.61, "optB88-vdW": 0.46, "RPBE": 0.53, "range": "0.15 eV, 29% of their mean size (0.15 eV without RPBE)", "signs": "agree"}, "rates": {"about": "By transition-state theory, at kT/h over the highest in free energy of the top and the two sides, with no tunnelling, diffusion or count of equivalent paths. Where two fragments meet, a constant is per site, and is to be multiplied by both coverages. The adsorbate's atoms vibrate harmonically on a rigid slab, with imaginary modes and those under 50 cm⁻¹ raised to that, which understates the entropy of what is loosely bound.", "°C": [200, 300, 400], "forward": {"rev-vdW-DF2_zero_point_change_to_the_top_eV": -0.26, "rev-vdW-DF2_prefactor_over_the_top_at_300_°C_per_s": "4.6e+13", "log10_rate_constant_per_s": {"rev-vdW-DF2": [0.2, 2.7, 4.4], "r²SCAN+rVV10": [0.4, 2.8, 4.5], "optB88-vdW": [0.0, 2.5, 4.2], "RPBE": [0.6, 3.0, 4.7], "range": [0.6, 0.5, 0.5], "range_without_RPBE": [0.4, 0.3, 0.3]}}, "backward": {"rev-vdW-DF2_zero_point_change_to_the_top_eV": -0.08, "rev-vdW-DF2_prefactor_over_the_top_at_300_°C_per_s": "4.7e+13", "log10_rate_constant_per_s": {"rev-vdW-DF2": [3.7, 5.5, 6.8], "r²SCAN+rVV10": [5.1, 6.7, 7.8], "optB88-vdW": [3.1, 5.0, 6.3], "RPBE": [4.4, 6.1, 7.3], "range": [2.0, 1.7, 1.5], "range_without_RPBE": [2.0, 1.7, 1.5]}}, "from_the_gas": {"about": "Of an ideal gas that is trapped at every collision, and then either leaves or takes this step, on 15 sites a nm².", "collisions_per_site_and_s_at_10_Pa": [5600.0, 5100.0, 4700.0], "log10_chance_per_collision": {"rev-vdW-DF2": [0.0, 0.0, 0.0], "r²SCAN+rVV10": [0.0, 0.0, 0.0], "optB88-vdW": [0.0, 0.0, 0.0], "RPBE": [0.0, 0.0, 0.0], "range": [0.0, 0.0, 0.0], "range_without_RPBE": [0.0, 0.0, 0.0]}}}, "in_rev-vdW-DF2": {"apart": {"Cu(iPr-amd)*": "Cu to 5 Al and 1 Cu; N to 1 Al and 1 Cu", "Cu(CH3CH(CH3)NC(CH3)NC(CH3)CH3)*": "Cu to 5 Al and 1 Cu; C to 1 Al; N to 1 Al", "H*": "H to 1 Al and 1 Cu"}, "along_the_path": {"before": {"eV_against_the_top_on_the_structures_mesh": -1.53, "parting_C8–H9_Å": 1.1, "bonded": "Cu to 5 Al and 1 Cu; N to 1 Al"}, "top": {"eV_against_the_top_on_the_structures_mesh": 0.0, "parting_C8–H9_Å": 1.96, "bonded": "Cu to 5 Al and 1 Cu; H to 1 Al and 1 Cu; N to 1 Al"}, "after": {"eV_against_the_top_on_the_structures_mesh": -0.18, "parting_C8–H9_Å": 2.9, "bonded": "Cu to 5 Al and 1 Cu; H to 1 Al and 1 Cu; N to 1 Al"}}, "at_the_top": {"bonds_to_the_slab_Å": {"Cu1–Al(s)": [2.38, 2.47, 2.54, 2.73, 2.89], "Cu1–Cu(s)": [2.74], "H9–Cu(s)": [1.74], "H9–Al(s)": [1.93], "N18–Al(s)": [1.93]}, "own_bonds_Å": {"C2–C6": 1.51, "Cu1–N7": 1.98, "C6–N7": 1.34, "N7–C8": 1.39, "C8–C10": 1.49, "C8–C14": 1.49, "C6–N18": 1.34, "N18–C19": 1.49, "C19–C21": 1.53, "C19–C25": 1.53}, "bader_charge_e": -1.75, "bader_charges_e": {"Cu1": -0.71, "C2": 0.03, "C6": 1.03, "N7": -1.21, "C8": 0.4, "C10": 0.02, "C14": 0.02, "N18": -1.36, "C19": 0.33, "C21": 0.02, "C25": 0.01}, "work_function_eV": {"clean": 4.58, "with_it": 3.71}, "d_band_centre_of_the_bonded_atoms_when_clean_eV": -3.3, "moment_of_the_cell_μB": 0.23, "largest_move_of_a_slab_atom_Å": 0.26, "wavenumbers_cm-1": "601i 37 47 67 75 91 102 106 128 138 146 161 169 174 191 193 206 229 237 259 313 327 374 409 419 445 468 536 565 688 724 772 798 867 894 901 928 935 943 955 1001 1010 1056 1070 1111 1123 1160 1225 1255 1295 1334 1340 1346 1351 1355 1370 1402 1403 1410 1417 1424 1428 1429 1435 1447 1448 1458 1474 2839 2864 2883 2937 2941 2947 2957 2962 3001 3002 3006 3006 3010 3025 3037 3088", "structure_Å": "Cu1 0.00 0.00 0.18; C2 -1.38 -1.21 4.12; H3 -1.13 -2.28 4.25; H4 -2.34 -1.03 4.60; H5 -0.62 -0.62 4.65; C6 -1.39 -0.84 2.66; N7 -0.27 -0.35 2.11; C8 0.98 -0.28 2.71; H9 2.11 -0.08 1.12; C10 1.64 -1.50 3.24; H11 1.33 -2.40 2.69; H12 1.41 -1.66 4.31; H13 2.74 -1.41 3.17; C14 1.42 1.06 3.21; H15 0.99 1.24 4.22; H16 1.06 1.87 2.56; H17 2.51 1.12 3.29; N18 -2.49 -0.96 1.90; C19 -3.83 -1.36 2.41; H20 -4.42 -1.47 1.48; C21 -4.51 -0.24 3.20; H22 -5.57 -0.50 3.36; H23 -4.05 -0.06 4.18; H24 -4.48 0.71 2.63; C25 -3.90 -2.72 3.09; H26 -4.94 -3.07 3.08; H27 -3.29 -3.46 2.55; H28 -3.57 -2.71 4.14; Al(s) 0.84 0.07 -2.04; Al(s) 0.37 -2.55 -0.73; Al(s) -0.09 2.39 -0.66; Cu(s) 2.47 -1.11 -0.23; Al(s) 2.52 1.39 -0.06; Al(s) -2.45 -0.29 0.09"}}, "notes": ["Whatever has over nine atoms other than H is in a wider cell than the rest. Each energy is taken against its own cell's clean slab."], "run_times": ["a search for a fragment's poses with the learned potential PET-MAD (124 atoms): 2,169 s on 16 vCPUs (Intel Xeon).", "a search for a step's saddles with the learned potential PET-MAD (124 atoms): 1,545 s on 16 vCPUs (Intel Xeon).", "rev-vdW-DF2 search for a saddle and its ends in our DFT code, with the learned potential PET-MAD choosing the steps (124 atoms): 1,164 s on 16 vCPUs (AMD EPYC).", "rev-vdW-DF2 relaxation of a slab in our DFT code (96 atoms): 142 s on 16 vCPUs (Intel Xeon).", "rev-vdW-DF2 single point on a slab in our DFT code, with a search for lower electronic states, 3 runs (96 to 124 atoms): 40 to 541 s each on 16 vCPUs (Intel Xeon).", "r²SCAN+rVV10 single point on a slab in our DFT code, with a search for lower electronic states, 2 runs (96 to 124 atoms): 136 to 233 s each on 16 vCPUs (AMD EPYC, Intel Xeon).", "optB88-vdW single point on a slab in our DFT code, with a search for lower electronic states, 2 runs (96 to 124 atoms): 31 to 226 s each on 16 vCPUs (AMD EPYC).", "RPBE single point on a slab in our DFT code, with a search for lower electronic states, 2 runs (96 to 124 atoms): 27 to 168 s each on 16 vCPUs (AMD EPYC).", "searches for saddles and their ends with a learned potential, and not DFT (124 atoms): 41 s on one shared H100.", "rev-vdW-DF2 force constants of an adsorbate by finite differences in our DFT code, 5 runs (124 atoms): 820 to 2,409 s each on 16 vCPUs (AMD EPYC, Intel Xeon)."]}